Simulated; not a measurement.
{"material": "amorphous Ta₅₁Nb₄₉ oxide", "family": "amorphous high-κ oxides", "design": {"base": "Ta", "second": "Nb", "second_percent": 49, "third": null, "third_percent": 0, "fourth": null, "fourth_percent": 0, "nitrogen": 0}, "nominal_atomic_percent": {"Nb": 14.0, "O": 71.43, "Ta": 14.57}, "method": "One cell of this glass, which learned potentials quenched from the melt and DFT then relaxed. One cell's values scatter about the glass's. Springs kept the hot anions from pairing. So fast a quench leaves more disorder than a real glass has, and the composition may really crystallise or unmix. VASP then calculated the cells in r²SCAN+rVV10 at one k-point, without spin. A cell counts as relaxed if no force is over 0.15 eV/Å. A learned potential proposes how the ions follow a strain or a field, and directions in which it slides are pinned. That can leave one cell's modulus a fifth too high. The moduli are Voigt's averages, an upper bound. Neighbours are counted within 1.32 times the cation's usual distance to its three nearest anions, and their means are over the cations. The mean bond length averages each kind of bond's median. The formation energy is from the elements' crystals and molecules, whose runs had their own cutoff and k-meshes, with no correction. The electrons' responses are plain r²SCAN's. The spectrum is of independent electrons on a finer mesh, with the empty bands raised by HSE06's shift. Tauc's line is fitted where α is 30,000 to 200,000 per cm, and no gap is given where it ends well below the cells' lowest transitions. The index is at 633 nm, from ε∞ in a finite field, with that spectrum's dispersion.", "check_against_measurements": {"summary": "Against measurements on dense films and bulk glasses of oxides and oxynitrides, this method's mean error, and its root-mean-square error in a change, were: density 1% low and 5% (45 cases); Young's modulus 18% low and 21% (29 cases); index 1% high and 3% (34 cases); dielectric constant κ 3% low and 37% (76 cases); Tauc gap 13% low and 23% (31 cases, and 1 with no value). Over amorphous materials of all sorts, they were 1% high and 2% for 50 bond lengths, and 1% high and 13% for 53 coordination numbers. No formation energy or thermal conductivity was compared.", "properties": {"density": {"bar": "met", "least_change_taken_as_resolved": "12%"}, "Young's modulus": {"bar": "missed, with an error in a change of 21% (23% among films), against a bar of 11% and 64% for predicting no change", "least_change_taken_as_resolved": "26%"}, "refractive index": {"bar": "missed, with an error in a change of 4.1% among films, against a bar of 3.5% and 19% for predicting no change", "least_change_taken_as_resolved": "7%"}, "dielectric constant κ": {"bar": "missed, with an error in a change of 37% (45% among films), against a bar of 15% and 90% for predicting no change", "least_change_taken_as_resolved": "57%"}, "Tauc gap": {"bar": "missed, with an error in a change of 23%, against a bar of 9% and 39% for predicting no change", "least_change_taken_as_resolved": "26%"}, "mean bond length": {"bar": "missed, with an error in a change of 2.7% among films, against a bar of 2% and 22% for predicting no change", "least_change_taken_as_resolved": "4%"}, "mean coordination number": {"bar": "missed, with an error in a change of 13% (15% among films), against a bar of 10% and 69% for predicting no change", "least_change_taken_as_resolved": "17%"}}}, "atoms_in_the_cell": {"Nb": 14, "O": 70, "Ta": 14}, "density_g_per_cm3": 6.104, "youngs_modulus_gpa": 93.576, "mean_coordination": 5.786, "mean_bond_length_angstrom": 1.962, "formation_energy_ev_per_atom": -2.929, "static_dielectric_constant": 22.6, "refractive_index": 2.189, "tauc_gap_ev": 4.21, "bulk_modulus_gpa": 69.652, "shear_modulus_gpa": 36.665, "electronic_dielectric_constant": 4.559, "hse06_gap_between_levels_at_gamma_ev": 4.206, "failures": [], "structure_from_the_learned_potential": {"cubic_cell_side_angstrom": 11.12, "positions_angstrom": {"Nb": [[7.02, 4.286, 3.165], [9.013, 5.01, 0.411], [0.131, 3.484, 10.093], [4.222, 6.8, 3.026], [0.858, 2.55, 4.948], [7.224, 4.241, 8.714], [5.182, 1.267, 1.697], [2.462, 10.002, 7.611], [11.089, 5.712, 6.795], [3.348, 5.066, 5.766], [2.446, 0.755, 10.397], [3.763, 4.094, 9.21], [6.219, 9.202, 3.143], [3.812, 0.601, 4.747]], "O": [[1.914, 5.856, 6.579], [5.491, 5.395, 9.17], [9.187, 9.524, 6.35], [10.878, 2.225, 8.886], [3.674, 6.026, 1.428], [0.234, 4.832, 8.453], [2.371, 10.284, 0.251], [9.197, 6.397, 1.623], [7.618, 2.83, 7.458], [3.841, 10.86, 9.07], [8.411, 6.793, 10.42], [7.896, 9.563, 3.918], [4.884, 10.283, 4.362], [8.914, 4.201, 9.499], [5.922, 2.871, 2.205], [5.649, 3.018, 9.083], [4.339, 4.071, 11.041], [0.064, 2.478, 3.162], [0.72, 7.352, 8.345], [10.349, 0.996, 5.601], [7.161, 5.366, 7.204], [1.456, 7.731, 11.005], [7.062, 4.733, 11.06], [2.734, 6.768, 4.226], [7.224, 3.1, 4.627], [10.144, 3.211, 0.563], [7.775, 9.646, 11.097], [7.794, 0.527, 5.456], [9.109, 9.26, 9.051], [7.599, 5.637, 4.378], [3.513, 8.541, 8.295], [3.753, 1.051, 2.762], [7.095, 8.11, 1.867], [5.965, 5.691, 2.167], [3.311, 0.114, 6.575], [1.923, 4.217, 10.082], [5.767, 0.831, 7.355], [10.962, 9.599, 4.303], [1.391, 0.147, 8.938], [1.942, 1.05, 4.51], [4.442, 8.486, 2.341], [10.294, 8.847, 0.843], [9.249, 0.504, 8.251], [3.326, 2.193, 9.131], [0.588, 10.206, 7.07], [10.87, 4.23, 5.734], [1.1, 2.105, 6.787], [6.596, 8.119, 8.42], [1.574, 8.466, 2.666], [2.332, 3.782, 4.794], [3.902, 4.046, 7.214], [4.398, 1.149, 11.11], [6.208, 10.904, 2.079], [9.322, 0.568, 2.993], [7.282, 7.924, 6.069], [9.572, 0.669, 0.073], [2.341, 8.939, 5.871], [0.488, 11.012, 1.766], [8.448, 4.021, 2.125], [1.192, 1.923, 11.114], [5.115, 7.335, 10.627], [4.762, 6.566, 6.806], [6.829, 0.667, 9.888], [4.98, 1.95, 5.174], [4.912, 5.268, 4.549], [10.867, 5.473, 10.794], [3.141, 6.055, 9.167], [9.47, 6.719, 7.368], [5.705, 7.627, 4.223], [0.04, 7.033, 5.253]], "Ta": [[8.53, 10.947, 9.931], [1.248, 6.332, 9.714], [5.304, 5.627, 0.314], [1.016, 9.174, 1.079], [6.412, 6.378, 5.665], [9.36, 10.558, 4.717], [8.482, 8.265, 7.576], [10.97, 0.791, 7.47], [8.554, 8.045, 0.635], [5.172, 1.114, 9.058], [6.796, 1.892, 6.022], [10.476, 1.335, 1.773], [4.916, 7.332, 8.669], [1.221, 8.245, 4.596]]}}, "structure_relaxed_by_dft": {"cubic_cell_side_angstrom": 11.046, "positions_angstrom": {"Nb": [[7.021, 4.325, 3.251], [8.912, 5.014, 0.404], [0.012, 3.424, 9.995], [4.242, 6.744, 2.998], [0.866, 2.49, 4.956], [7.197, 4.231, 8.715], [5.223, 1.348, 1.678], [2.484, 9.936, 7.559], [10.971, 5.676, 6.717], [3.334, 5.049, 5.705], [2.415, 0.722, 10.359], [3.706, 4.054, 9.125], [6.24, 9.132, 2.99], [3.841, 0.595, 4.744]], "O": [[1.87, 5.754, 6.545], [5.433, 5.371, 9.153], [9.181, 9.488, 6.359], [10.749, 2.098, 8.843], [3.637, 5.917, 1.438], [0.11, 4.782, 8.386], [2.346, 10.151, 0.245], [9.012, 6.553, 1.404], [7.64, 2.822, 7.482], [3.844, 10.738, 9.044], [8.23, 6.608, 10.102], [7.911, 9.401, 3.878], [4.875, 10.221, 4.299], [8.925, 4.063, 9.505], [5.951, 2.949, 2.216], [5.568, 3.029, 8.903], [4.286, 3.969, 10.957], [0.117, 2.452, 3.15], [0.648, 7.263, 8.241], [10.275, 1.01, 5.56], [7.085, 5.344, 7.197], [1.387, 7.638, 10.895], [6.988, 4.573, 10.953], [2.801, 6.697, 4.268], [7.256, 3.102, 4.674], [10.057, 3.155, 0.613], [7.378, 9.671, 10.896], [7.751, 0.488, 5.376], [8.996, 9.049, 9.249], [7.65, 5.675, 4.425], [3.402, 8.437, 8.288], [3.825, 1.159, 2.779], [7.096, 8.179, 1.666], [5.982, 5.709, 2.134], [3.366, 0.158, 6.586], [1.832, 4.128, 9.929], [5.891, 0.705, 7.406], [10.934, 9.57, 4.273], [1.382, 0.11, 8.88], [1.954, 1.001, 4.496], [4.432, 8.422, 2.275], [10.144, 8.851, 0.659], [9.114, 0.367, 8.19], [3.287, 2.13, 9.064], [0.603, 10.082, 7.012], [10.807, 4.17, 5.667], [1.113, 2.033, 6.794], [6.491, 8.174, 8.403], [1.525, 8.288, 2.61], [2.367, 3.718, 4.775], [3.889, 4.034, 7.164], [4.329, 1.117, 0.015], [6.247, 10.925, 2.122], [9.276, 0.59, 2.97], [7.174, 7.975, 6.088], [9.475, 0.631, 0.127], [2.414, 8.929, 5.786], [0.486, 10.886, 1.772], [8.447, 4.15, 2.169], [1.121, 1.85, 0.057], [5.082, 7.291, 10.616], [4.715, 6.555, 6.772], [6.802, 0.964, 9.989], [5.004, 1.95, 5.259], [4.985, 5.203, 4.515], [10.771, 5.419, 10.766], [3.1, 5.999, 9.138], [9.347, 6.69, 7.247], [5.736, 7.576, 4.141], [0.059, 6.999, 5.197]], "Ta": [[8.381, 10.944, 9.91], [1.196, 6.242, 9.616], [5.254, 5.548, 0.317], [0.949, 9.084, 1.048], [6.372, 6.388, 5.657], [9.283, 10.496, 4.597], [8.428, 8.266, 7.533], [10.861, 0.712, 7.4], [8.438, 8.083, 0.19], [5.135, 1.114, 9.035], [6.806, 1.856, 6.051], [10.471, 1.366, 1.739], [4.87, 7.306, 8.659], [1.24, 8.215, 4.546]]}}, "run_times": ["melt and quench on the learned potential PET-MAD-S 1.6, 6 runs (98 atoms): 4,068 to 7,505 s each on 4 vCPUs (AMD EPYC, Intel Xeon).", "r²SCAN+rVV10 relaxation in VASP, 6 runs (98 atoms): 383 to 1,455 s each on 16 vCPUs (AMD EPYC, Intel Xeon).", "r²SCAN response to a field in VASP, 4 runs (98 atoms): 2,227 to 3,249 s each on 16 vCPUs (AMD EPYC, Intel Xeon).", "r²SCAN+rVV10 force constants in VASP, 4 runs (98 atoms): 567 to 1,220 s each on 16 vCPUs (AMD EPYC, Intel Xeon).", "r²SCAN+rVV10 elastic constants in VASP, 6 runs (98 atoms): 1,061 to 1,434 s each on 16 vCPUs (AMD EPYC, Intel Xeon).", "HSE06 levels in VASP, 4 runs (98 atoms): 211 to 529 s each on 16 vCPUs (AMD EPYC).", "r²SCAN optical spectrum in VASP, 4 runs (98 atoms): 539 to 862 s each on 16 vCPUs (AMD EPYC, Intel Xeon).", "r²SCAN response to a field in VASP (again, by damped steps, as the Born charges had missed their sum rule) (98 atoms): 4,603 s on 16 vCPUs (Intel Xeon)."]}